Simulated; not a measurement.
{"step": "CH2N* → CH2* + N*", "face": "Mo(111)", "about": "Part of a network of reactions for the thermal atomic layer deposition of Mo on itself. The slab was cut from the crystal at rev-vdW-DF2's lattice (a = 3.149 Å), and is 9.7 Å thick, with its lowest 50% of atoms held. In rev-vdW-DF2 its surface energy is 8% above that of the lowest face that was tried, (110). In rev-vdW-DF2's tests of this slab with Cl, CO and an adatom, a finer k-mesh than the energies' moved an energy of adsorption by up to 0.03 eV (1.5%), a wider cell (where the site was the same) by 0.010 eV (0.6%), and more held layers by 0.06 eV (3.7%), where the percentages are of those energies' mean size.", "method": "Plane-wave PAW DFT in our DFT code. rev-vdW-DF2 made the structures and vibrations, from starts that learned potentials proposed, and r²SCAN+rVV10, optB88-vdW and RPBE are single points on those structures. optB88-vdW is close kin to rev-vdW-DF2, so their agreement shows little, and RPBE has no dispersion, so it binds large fragments too weakly. A star marks what is adsorbed. Each fragment is alone in its cell on a clean face, where a film that grows is crowded and rough. Energies are electronic, with no zero-point energy unless they say so. The slab is Mo84, with its lowest 42 atoms held, in a cell of 1.20 nm² by 25 Å, with a dipole correction. Its k-mesh is 2×2 shifted for structures and 3×3 shifted for energies, which are extrapolated from a Gaussian smearing of 0.2 eV. Each energy had a search for lower electronic states. rev-vdW-DF2's also tested for a magnet, and the other methods have spin only where it found one. Wavenumbers are with the slab held still, so by the reduced mass the stretch of a bond to one of its atoms is too low, by up to about half where that atom is much the lighter. Reactants and products are each at their lowest found, and apart, from runs that aren't among those timed here. Atoms count as bonded within 1.22 times the sum of their covalent radii plus 0.1 Å, and hollows of different stacking aren't told apart.", "search": "The learned potential PET-MAD began 18 scans and 40 guesses with the bonds half made, and refined the lowest, which it also tried at 24 other places. Another learned potential climbed from 32 copies of the lowest tops. DFT tried 1 of the lowest paths, and a lower one may exist. Moves between sites and conformers are taken to be faster than the step. One calculator jumped between all these structures, which is the likely cause of any warning on its trajectory's energy.", "known_errors": ["Against 15 barriers of small molecules on Ru, Rh, Ir and NiAl, derived from measurements (three are those of functionals that match molecular beams, one of them RPBE), the mean absolute error was 0.41 eV (46% of the mean size) in rev-vdW-DF2, 0.50 (55%) in r²SCAN+rVV10, 0.35 (39%) in optB88-vdW and 0.16 (18%) in RPBE. On average rev-vdW-DF2 put the 7 from the gas 0.56 eV (77%) too low, the 5 splittings on the surface 0.29 eV (31%) too low and the 3 recombinations 0.28 eV (22%) too high. In rev-vdW-DF2, 29 differences between them of over 0.2 eV (0.87 on average) were 58% off, and 86% had the right sign. So rev-vdW-DF2 missed our pass mark (0.2 eV and 25%, with differences under 50% off and 85% right in sign). RPBE met it. Trends between faces are barely tested. No measured case had a halogen, a precursor or a large ligand, or was on Mo or a silicide.", "A random 162 steps were searched again on PET-MAD alone, about three times as hard and from another seed. In rev-vdW-DF2 its top was over 0.1 eV lower (about 14% of a typical barrier) in 24, and that much higher in 11. Only 10 of the lower ones were converged saddles that lead to the products, and those were at most 0.5 eV lower.", "As a test of the program alone, VASP made r²SCAN+rVV10 single points on the same structures for 1099 steps of smaller fragments without spin. Its barriers differed from our DFT code's by a mean 0.004 eV (0.6% of their mean size), and by at most 0.03."], "outcome": "The top is a saddle that was converged on DFT's forces, with a negative curvature along its mode. DFT relaxations from its two sides gave the structures before and after it. Those could stop at 0.05 eV/Å, so either may be a shelf and no true minimum.", "top_above_the_reactants_eV": {"rev-vdW-DF2": 0.74, "r²SCAN+rVV10": 0.76, "optB88-vdW": 0.79, "RPBE": 0.85, "range": "0.11 eV, 14% of their mean size (0.05 eV without RPBE)"}, "reaction_energy_eV": {"rev-vdW-DF2": -0.48, "r²SCAN+rVV10": -0.54, "optB88-vdW": -0.48, "RPBE": -0.5, "range": "0.06 eV, 12% of their mean size (0.06 eV without RPBE)", "signs": "agree"}, "rates": {"about": "By transition-state theory, at kT/h over the highest in free energy of the top and the two sides, with no tunnelling, diffusion or count of equivalent paths. Where two fragments meet, a constant is per site, and is to be multiplied by both coverages. The adsorbate's atoms vibrate harmonically on a rigid slab, with imaginary modes and those under 50 cm⁻¹ raised to that, which understates the entropy of what is loosely bound.", "°C": [200, 300, 400], "forward": {"rev-vdW-DF2_zero_point_change_to_the_top_eV": -0.12, "rev-vdW-DF2_prefactor_over_the_top_at_300_°C_per_s": "8.5e+12", "log10_rate_constant_per_s": {"rev-vdW-DF2": [6.3, 7.5, 8.4], "r²SCAN+rVV10": [6.1, 7.4, 8.3], "optB88-vdW": [5.7, 7.0, 8.0], "RPBE": [5.1, 6.6, 7.6], "range": [1.2, 0.9, 0.8], "range_without_RPBE": [0.6, 0.5, 0.4]}}, "backward": {"rev-vdW-DF2_zero_point_change_to_the_top_eV": -0.01, "rev-vdW-DF2_prefactor_over_the_top_at_300_°C_per_s": "3.9e+12", "log10_rate_constant_per_s": {"rev-vdW-DF2": [-0.3, 2.0, 3.6], "r²SCAN+rVV10": [-1.1, 1.3, 3.0], "optB88-vdW": [-0.8, 1.5, 3.2], "RPBE": [-1.6, 0.8, 2.6], "range": [1.3, 1.2, 1.0], "range_without_RPBE": [0.8, 0.7, 0.6]}}}, "in_rev-vdW-DF2": {"apart": {"CH2N*": "C to 1 Mo; N to 4 Mo", "CH2*": "C to 3 Mo", "N*": "N to 4 Mo"}, "along_the_path": {"before": {"eV_against_the_top_on_the_structures_mesh": -0.73, "parting_C1–N4_Å": 1.4, "bonded": "C to 1 Mo; N to 4 Mo"}, "top": {"eV_against_the_top_on_the_structures_mesh": 0.0, "parting_C1–N4_Å": 1.9, "bonded": "C to 3 Mo; H to 1 Mo; N to 4 Mo"}, "after": {"eV_against_the_top_on_the_structures_mesh": -1.25, "parting_C1–N4_Å": 2.78, "bonded": "C to 3 Mo; N to 4 Mo"}}, "at_the_top": {"bonds_to_the_slab_Å": {"C1–Mo(s)": [2.26, 2.36, 2.44], "H2–Mo(s)": [2.06], "N4–Mo(s)": [2.12, 2.13, 2.14, 2.16]}, "own_bonds_Å": {"C1–H2": 1.15, "C1–H3": 1.11}, "bader_charge_e": -1.59, "bader_charges_e": {"C1": -0.45, "H2": -0.01, "H3": 0.04, "N4": -1.17}, "work_function_eV": {"clean": 4.27, "with_it": 4.13}, "d_band_centre_of_the_bonded_atoms_when_clean_eV": -0.16, "largest_move_of_a_slab_atom_Å": 0.2, "wavenumbers_cm-1": "502i 252 305 378 404 424 547 742 937 1375 2432 2845", "structure_Å": "C1 0.00 0.00 1.08; H2 0.48 -0.98 1.43; H3 -0.12 0.52 2.06; N4 1.71 0.48 0.39; Mo(s) -1.46 0.24 -0.62; Mo(s) 0.32 2.09 0.02; Mo(s) -0.51 -2.14 0.04; Mo(s) 1.11 -0.25 -1.53; Mo(s) 2.89 1.85 -0.71; Mo(s) 3.45 -0.69 0.03"}}, "run_times": ["a search for a fragment's poses with the learned potential PET-MAD (88 atoms): 178 s on 16 vCPUs (Intel Xeon).", "a search for a step's saddles with the learned potential PET-MAD (88 atoms): 837 s on 16 vCPUs (Intel Xeon).", "rev-vdW-DF2 search for a saddle and its ends in our DFT code, with the learned potential PET-MAD choosing the steps (88 atoms): 525 s on 16 vCPUs (AMD EPYC).", "rev-vdW-DF2 relaxation of a slab in our DFT code (84 atoms): 71 s on 16 vCPUs (Intel Xeon).", "rev-vdW-DF2 single point on a slab in our DFT code, with a search for lower electronic states, 3 runs (84 to 88 atoms): 55 to 929 s each on 16 vCPUs (AMD EPYC, Intel Xeon).", "r²SCAN+rVV10 single point on a slab in our DFT code, with a search for lower electronic states, 2 runs (84 to 88 atoms): 183 to 260 s each on 16 vCPUs (AMD EPYC).", "optB88-vdW single point on a slab in our DFT code, with a search for lower electronic states, 2 runs (84 to 88 atoms): 81 to 149 s each on 16 vCPUs (Intel Xeon).", "RPBE single point on a slab in our DFT code, with a search for lower electronic states, 2 runs (84 to 88 atoms): 110 to 168 s each on 16 vCPUs (Intel Xeon).", "searches for saddles and their ends with a learned potential, and not DFT (88 atoms): 14 s on one shared H100.", "rev-vdW-DF2 force constants of an adsorbate by finite differences in our DFT code (88 atoms): 533 s on 16 vCPUs (AMD EPYC)."]}